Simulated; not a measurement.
{"property": "formation energy and charge levels of a defect in a 2D semiconductor or insulator", "host": "monolayer WSSe (Janus 2H)", "formula": "WSSe", "defect": "an adatom of F on the Se face", "symbol": "F_ad", "series": ["Adatoms on the Se face, in monolayer WSSe, with what is put in changing", "Monolayers with F as an adatom, with the host changing"], "method": "Plane-wave PAW DFT in our DFT code, on a free-standing monolayer that repeats only in its plane, with no symmetry and no vibrations. r²SCAN+rVV10 made 94 rough relaxations in a cell of 48 sites at one k-point, from different sites, remade bonds, random moves and net spins, and from the lowest neutral shapes among 120 relaxations in the learned potential PET-MAD and in another. r²SCAN+rVV10 relaxed the lowest few at each charge in the main cell of 108 sites at Γ, and HSE06, which has no dispersion here, relaxed the lowest few of those, and each charge's shape at the next. r²SCAN+rVV10 also tried HSE06's lowest. rev-vdW-DF2 relaxed only r²SCAN+rVV10's lowest, or failing that HSE06's. Each of these three functionals has its own lattice, which is held. Forces were brought under 0.025 eV/Å. The charges from −2 to +2 were tried. The screened hybrid is a single point on HSE06's structure. It is r²SCAN with a share of exact exchange that follows the sheet's calculated screening, from 7% at short range to 100% at long range. Spin–orbit coupling is only in the values that name it, which are single points with any moment along the normal. Each listed charge's lowest state in the main cell was tested by our DFT code's search for lower electronic states. A charged cell is corrected to a lone defect by our own form of the dielectric-slab correction (after Komsa and others, Phys. Rev. X 4, 031044), with r²SCAN+rVV10's static polarisabilities and the far atoms' potentials.", "lab_check_and_known_error": "This kind missed its lab check for levels, sites and ionisation energies, and passed it for the type of doping. The levels were measured by tunnelling in Mo and W dichalcogenides on substrates, while these sheets are free, and are themselves uncertain by 0.1 to 0.35 eV. With spin–orbit shifts added, HSE06's one-electron levels missed 21 measured depths by 0.30 eV on average (14% of the gap, against a mark of 10%), mostly by being shallower, and ordered 87% of clearly different pairs rightly. Its charge transition levels missed 12 by 0.29 eV (15%), the screened hybrid's by 0.27 (14%), and both ordered only 55% rightly. HSE06 had the measured type of doping in 24 of 26 cases, and the site, shape or spin in 10 of 14, some of them measured on thicker crystals, and two hosts' ionisation energies missed by 3% on average. Before doubtful measurements were set aside those were 25 of 29, 10 of 15 and, for three hosts, 6%. No formation energy was checked against a measurement. In r²SCAN+rVV10, and mostly in Mo and W dichalcogenides, a cell about twice as large moved formation energies and levels by 0.02 eV on average (under 1% of the mean energy or gap), though a shallow carrier's can move by 0.2. In that functional VASP repeated 49 formation energies to 0.02 eV on average (0.7% of their mean size), and 99 levels to under 0.01 eV (0.3% of the gap). In 59 cases from across this kind, a search with three times the starts found an HSE06 state that was over 0.1 eV lower (4% of a typical gap) at 10 of 195 charges, by up to 0.85 eV, though at none in a Mo or W dichalcogenide.", "definitions": "A defect counts as named while its guests stay near their sites and no other atom leaves its own by most of a bond. Other defects of the same atoms, such as swaps, weren't searched in full. Charge transition levels are thermodynamic, between the lowest shapes and spins found at each charge, and include the weakly screened energy of charging a sheet in vacuum. Of the band gaps, only the screened hybrid's and G₀W₀'s have that energy too, so a level just beyond another method's edge (a negative depth) can be inside a free sheet's gap. The screened hybrid's depths can be a few tenths of an eV too large, as its gap is mostly wider than G₀W₀'s and lacks spin–orbit coupling. A substrate or a dielectric would narrow the gap, and make donors and acceptors shallower. A carrier spreads over the cell if its mean weight on the outer half of the atoms is over 60% of that on all. A charge that is only such a carrier isn't counted, and a method that doesn't hold a charge has no value for its levels. A defect that is positive at mid-gap acts as a donor, and one that is negative as an acceptor, while a neutral one may still be a deep trap. There two charges are given where a level lies within 0.1 eV, and a neutral defect's spread carrier counts as given up. The screening length is 2π times the in-plane polarisability. One-electron levels are Kohn–Sham eigenvalues above that method's valence band, aligned by the far atoms with no charge correction. They're among the ten bands on either side of the last filled one, less those that spread over the cell. Without spin or spin–orbit coupling each holds two electrons. HSE06's solid reservoirs have r²SCAN+rVV10's cells, which are scaled to its own minimum unless they hold layers, chains or molecules. In a limit that is rich in one of the host's elements, the monolayer sets the other's, and no further compound is considered. A method in which the monolayer is unstable against its elements has no such limits. Heights count from the bent sheet, and nearest atoms are in Å from the defect's middle, with z along the normal. Moments are Hirshfeld's. A small v is a vacancy.", "notes": ["F_ad(0) ended with another shape in rev-vdW-DF2 than it started with.", "At the charge +2, r²SCAN+rVV10 didn't hold a further hole at the defect.", "At the charge -2, r²SCAN+rVV10 didn't hold a further electron at the defect.", "In HSE06 the charge +1 is stable over less than 0.15 eV, which is within the method's error."], "host_values": {"vacuum": "Energies count from the mean of the two faces' vacuum levels. In HSE06 that of the S face, at positive z, lies 0.74 eV above the Se face's.", "lattice_constants_Å": {"HSE06": [3.222], "r²SCAN+rVV10": [3.234], "rev-vdW-DF2": [3.238]}, "bonds_in_HSE06_Å": {"W–S": [2.41], "W–Se": [2.52]}, "band_gap_eV": {"HSE06": 2.24, "screened hybrid": 2.76, "r²SCAN+rVV10": 1.85, "rev-vdW-DF2": 1.74, "r²SCAN+rVV10 with spin–orbit coupling": 1.58, "G₀W₀ from r²SCAN, on HSE06's structure": 2.54}, "valence_band_from_the_vacuum_eV": {"HSE06": -5.82, "screened hybrid": -6.12, "r²SCAN+rVV10": -5.67, "rev-vdW-DF2": -5.64, "r²SCAN+rVV10 with spin–orbit coupling": -5.43}, "static_screening_length_in_r²SCAN+rVV10_Å": 41.2, "formation_energy_eV_per_formula_unit": {"HSE06": -2.31, "r²SCAN+rVV10": -2.05, "rev-vdW-DF2": -1.95}}, "formation_energy_when_neutral_eV": {"caution": "Some of these results are doubtful; see the notes after them.", "from F₂ gas": {"HSE06": -0.36, "r²SCAN+rVV10": -0.63, "rev-vdW-DF2": -0.76}, "notes_on_the_results": {"caution": ["In rev-vdW-DF2 a carrier spreads over the cell, unlike in HSE06."]}}, "energy_released_as_the_free_neutral_atom_joins_the_sheet_eV": {"HSE06": 1.13, "r²SCAN+rVV10": 1.49, "rev-vdW-DF2": 1.94}, "charge_with_the_Fermi_level_at_mid_gap": {"HSE06": "-1", "screened hybrid": "-1", "r²SCAN+rVV10": "-1", "rev-vdW-DF2": "-1"}, "charges_stable_within_the_gap": {"HSE06": [1, 0, -1], "screened hybrid": [1, 0, -1]}, "charge_transition_levels": [{"transition": "(+1/0)", "caution": "Some of these results are doubtful; see the notes after them.", "from_the_vacuum_eV": {"HSE06": -5.76, "screened hybrid": -5.85, "r²SCAN+rVV10": -5.84, "rev-vdW-DF2": -6.0, "r²SCAN+rVV10 with spin–orbit coupling": -5.86}, "above_the_valence_band_eV": {"HSE06": 0.06, "screened hybrid": 0.26, "r²SCAN+rVV10": -0.18, "rev-vdW-DF2": -0.36, "r²SCAN+rVV10 with spin–orbit coupling": -0.43}, "below_the_conduction_band_eV": {"HSE06": 2.18, "screened hybrid": 2.5, "r²SCAN+rVV10": 2.03, "rev-vdW-DF2": 2.11, "r²SCAN+rVV10 with spin–orbit coupling": 2.01}, "notes_on_the_results": {"caution": ["In rev-vdW-DF2 a carrier spreads over the cell, unlike in HSE06."]}}, {"transition": "(0/-1)", "caution": "Some of these results are doubtful; see the notes after them.", "from_the_vacuum_eV": {"HSE06": -5.11, "screened hybrid": -5.13, "r²SCAN+rVV10": -5.13, "rev-vdW-DF2": -5.18, "r²SCAN+rVV10 with spin–orbit coupling": -5.1}, "above_the_valence_band_eV": {"HSE06": 0.7, "screened hybrid": 0.98, "r²SCAN+rVV10": 0.54, "rev-vdW-DF2": 0.46, "r²SCAN+rVV10 with spin–orbit coupling": 0.32}, "below_the_conduction_band_eV": {"HSE06": 1.54, "screened hybrid": 1.78, "r²SCAN+rVV10": 1.31, "rev-vdW-DF2": 1.28, "r²SCAN+rVV10 with spin–orbit coupling": 1.26}, "notes_on_the_results": {"caution": ["In rev-vdW-DF2 a carrier spreads over the cell, unlike in HSE06."]}}], "agreement_of_the_methods": "HSE06, r²SCAN+rVV10 and rev-vdW-DF2 agree on the sign of the formation energy from the elements, and span 0.40 eV, or 53% of the largest. HSE06, screened hybrid, r²SCAN+rVV10 and rev-vdW-DF2 agree on its charge at mid-gap. From the vacuum, the 4 functionals' (+1/0) levels span 0.24 eV, or 11% of HSE06's gap. From the vacuum, the 4 functionals' (0/-1) levels span 0.07 eV, or 3% of HSE06's gap.", "states": [{"charge": 1, "method": "HSE06", "net_spin_μB": 0, "structure": "One F lies 1.48 Å beyond the sheet's outer plane of atoms, in line with a site of Se along the normal, with 1 Se at 1.74 Å.", "Bader_charges_e": ["F -0.60"], "one_electron_levels_in_the_gap_eV": {"HSE06": ["1.40: empty, 39% on Se, 33% on W, 17% on F, 11% on S", "2.23: empty, 54% on W, 28% on Se, 18% on S"], "r²SCAN+rVV10 with spin–orbit coupling": ["0.61 (×2): empty", "1.54 (×2): empty"]}, "charge_correction_eV": 0.75, "nearest_atoms": ["F 0.00 0.00 -3.07", "Se -0.01 0.00 -1.33", "Se 3.25 -0.01 -1.62", "Se 1.61 2.82 -1.61", "Se 1.62 -2.82 -1.62", "Se -1.63 2.82 -1.61", "Se -1.64 -2.82 -1.61", "Se -3.27 -0.01 -1.61", "W 1.69 0.98 0.10", "W -0.01 -1.97 0.10", "W -1.71 0.98 0.10"]}, {"charge": 0, "method": "HSE06", "net_spin_μB": 1, "structure": "One F lies 1.77 Å beyond the sheet's outer plane of atoms, leaning from its nearest atom, with 1 Se at 2.00 Å.", "largest_moments_μB": ["F 0.31", "W 0.26", "Se 0.25"], "Bader_charges_e": ["F -0.60"], "one_electron_levels_in_the_gap_eV": {"HSE06": ["0.94: down, empty, 34% on W, 32% on Se, 25% on F, 9% on S"], "r²SCAN+rVV10 with spin–orbit coupling": ["0.20: empty"]}, "nearest_atoms": ["F 0.00 0.00 -3.39", "Se -0.79 0.45 -1.61", "Se 2.43 0.46 -1.62", "Se 0.82 -2.34 -1.62", "Se 0.80 3.26 -1.63", "Se -2.43 -2.33 -1.63", "W 0.81 1.39 0.06", "W -0.80 -1.40 0.06"], "next_states_found": [{"higher_by_eV": {"HSE06": 0.19}, "net_spin_μB": 1, "structure": "One F lies 1.69 Å beyond the sheet's outer plane of atoms, in a hollow, with 3 Se at 2.49 Å. No covalent bond's length joins the F to the sheet."}]}, {"charge": -1, "method": "HSE06", "net_spin_μB": 0, "structure": "One F lies 1.75 Å beyond the sheet's outer plane of atoms, in a hollow, with 3 Se at 2.53 Å. No covalent bond's length joins the F to the sheet.", "Bader_charges_e": ["F -0.80"], "one_electron_levels_in_the_gap_eV": {"HSE06": [], "r²SCAN+rVV10 with spin–orbit coupling": []}, "charge_correction_eV": 0.9, "nearest_atoms": ["F 0.00 0.00 -3.36", "Se -1.60 0.93 -1.64", "Se 0.01 -1.85 -1.63", "Se 1.61 0.93 -1.63", "W -1.60 -0.92 0.07", "W 0.00 1.85 0.07", "W 1.61 -0.92 0.07"]}], "lowest_neutral_shapes_of_the_search": [{"method": "r²SCAN+rVV10, roughly, in the small cell", "above_the_lowest_eV": 0.0, "net_spin_μB": 1, "structure": "One F lies 1.75 Å beyond the sheet's outer plane of atoms, leaning from its nearest atom, with 1 Se at 2.02 Å."}, {"method": "r²SCAN+rVV10, roughly, in the small cell", "above_the_lowest_eV": 0.13, "net_spin_μB": 1, "structure": "One F lies 1.71 Å beyond the sheet's outer plane of atoms, in a hollow, with 3 Se at 2.49, 2.51 and 2.54 Å. No covalent bond's length joins the F to the sheet."}], "run_times": ["r²SCAN+rVV10 single point in our DFT code (48 atoms): 16 s on 4 vCPUs (AMD EPYC).", "r²SCAN+rVV10 rough relaxations of the search, up to eight in turn, in our DFT code, 17 runs (49 atoms): 122 to 17,749 s each on 4 vCPUs (AMD EPYC, Intel Xeon).", "relaxations with a learned potential, and not DFT (49 atoms): 12 s on one shared H100.", "relaxations with the learned potential PET-MAD, and not DFT (49 atoms): 178 s on 16 vCPUs (AMD EPYC).", "r²SCAN+rVV10 single point in our DFT code, 5 runs (108 to 109 atoms): 44 to 146 s each on 16 vCPUs (AMD EPYC, AMD EPYC 9755).", "r²SCAN+rVV10 relaxation in our DFT code, 9 runs (109 atoms): 52 to 9,078 s each on 16 vCPUs (AMD EPYC, AMD EPYC 9755, Intel Xeon).", "HSE06 single point in our DFT code (108 atoms): 11 s on one H200.", "HSE06 relaxation in our DFT code, 8 runs (109 atoms): 13 to 41 s each on one H100.", "HSE06 search for a lower electronic state in our DFT code, 3 runs (109 atoms): 44 to 58 s each on one H100.", "r²SCAN+rVV10 search for a lower electronic state in our DFT code, 4 runs (109 atoms): 424 to 819 s each on 16 vCPUs (AMD EPYC 9755, Intel Xeon Platinum 8488C).", "screened hybrid single point in our DFT code (108 atoms): 29 s on one H200.", "screened hybrid single point with a search for a lower electronic state in our DFT code, 3 runs (109 atoms): 45 to 110 s each on one H100.", "rev-vdW-DF2 single point in our DFT code (108 atoms): 94 s on 16 vCPUs (Intel Xeon).", "rev-vdW-DF2 relaxation with a search for a lower electronic state in our DFT code, 3 runs (109 atoms): 129 to 567 s each on 16 vCPUs (AMD EPYC 9755, Intel Xeon 6975P-C).", "r²SCAN+rVV10 spin–orbit single point in our DFT code (108 atoms): 13 s on one H200.", "r²SCAN+rVV10 spin–orbit single point with a search for a lower electronic state in our DFT code, 3 runs (109 atoms): 26 to 40 s each on one H100."]}